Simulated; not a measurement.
{"formula": "Fe2TeSe", "space_group": "P4mm", "property": "altermagnetism and spin splitting", "method": {"name": "r²SCAN+rVV10", "program": "dft", "known_error": "Its classing of a given order agreed with a second analysis for all 137 antiferromagnets in our tests, so it is as sure as the calculated order and structure."}, "notes": ["These values belong to the calculated collinear order, which may well not be the real one, and another order would have others.", "The values leave out spin–orbit coupling.", "The remaining notes are on the crystal's structure and ground state.", "In square sheets of Fe in tetrahedra, r²SCAN gives moments that are too large, and often a gap. Real crystals with such sheets are mostly metals, with smaller moments or, as in FeSe and LiFeAs, no magnetic order.", "r²SCAN+rVV10 can choose the wrong magnetic order, or give one to a crystal that really has none."], "structure": {"cell": {"a": 5.469, "c": 6.096}, "sites": [["Fe", "4d", 0.2671, 0.2671, 0.6122], ["Te", "1a", 0, 0, 0.3409], ["Te", "1b", 0.5, 0.5, 0.2918], ["Se", "2c", 0.5, 0, 0.8534]], "relaxed_in": "r²SCAN+rVV10", "starting_structure": "a calculated one from the Alexandria database"}, "values": {"is_altermagnet": false, "largest_spin_moment_within_a_sphere_μB": 3.08, "best_other_order_less_best_altermagnet_meV_per_magnetic_atom": -194}, "ground_state": {"method": "r²SCAN+rVV10", "program": "dft", "energy_above_hull_meV_per_atom": 0, "magnetic_order": "antiferromagnetic"}, "notes_on_the_results": {"notes": ["In the calculated order, spins are parallel out to 2.55 Å, and opposed in all of the Fe–Fe pairs at 2.92 Å and in none at 3.60 Å. The real crystal's pattern can be another.", "It isn't an altermagnet, since a translation takes one spin's atoms to the other's, which makes the two spins' bands the same at every k-point. Of the orders that were searched, the best altermagnet lies 194 meV per Fe higher. That compares the best order of each sort on the structure and k-points of the search's rougher runs, and so leaves out what each gains by relaxing.", "The remaining notes are on the crystal's structure and ground state.", "The crystal's relaxation began in space group P4mm with 4 atoms in the primitive cell, and didn't keep that symmetry."]}}